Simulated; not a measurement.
{"formula": "MoSI", "space_group": "F-43m", "property": "phonon spectrum", "method": {"name": "harmonic phonons by finite displacements in r²SCAN", "program": "The DFT code for the forces and phonopy 4.13 for the interpolation, with our own scripts for the force constants and sums", "known_error": "In our tests of r²SCAN on insulators without moments, the highest optical frequency at Γ, without any longitudinal shift, was typically 1.3% from the measured one (91 crystals) and the entropy at 298 K 1.2% (62), with nine in ten within about 6 and 4%, but one soft polar mode was 30% too low."}, "notes": ["The force constants are from frozen waves at 3 distinct wavevectors, on a superlattice that is at least 14 Å across.", "The LO–TO splitting is from Born charges and ε∞ found by perturbation theory with r²SCAN.", "The optical frequencies at Γ are without the shift of the longitudinal modes.", "The sums over the modes are given whether or not the crystal survives to each temperature, and leave out anharmonicity and thermal expansion.", "An instability between the calculated wavevectors could be missed, as could a weak one to a uniform strain.", "The Debye temperature is that of a Debye spectrum with the same mean frequency, and can lie far from the usual one, which rests on the sound waves.", "The dispersion's lines are in the reciprocal axes of the conventional cell, and run from Γ up to the wave that doubles the primitive cell. A point with * is interpolated, which is least sure for the lowest branches, and can make a real mode imaginary. At ζ = 0 the longitudinal modes have their shift for that direction.", "The values leave out spin–orbit coupling."], "structure": {"cell": {"a": 10.471}, "sites": [["Mo", "16e", 0.0939, 0.0939, 0.0939], ["S", "16e", 0.8738, 0.8738, 0.8738], ["I", "16e", 0.3736, 0.3736, 0.3736]], "relaxed_in": "r²SCAN", "starting_structure": "a calculated one from the Materials Project"}, "values": {"has_imaginary_modes": false, "highest_frequency_cm-1": 454, "optical_frequencies_at_gamma_cm-1": [87, 87, 87, 114, 114, 114, 114, 114, 121, 121, 121, 134, 134, 134, 155, 205, 205, 229, 229, 229, 263, 323, 323, 323, 357, 357, 357, 362, 362, 426, 451, 451, 451], "highest_longitudinal_frequency_at_gamma_cm-1": 452, "frequencies_at_zone_boundary_cm-1": {"L": [50, 50, 76, 78, 78, 90, 107, 107, 113, 115, 115, 125, 125, 126, 130, 139, 139, 148, 208, 208, 225, 225, 231, 256, 321, 321, 323, 355, 359, 359, 365, 365, 423, 448, 448, 454], "X": [64, 64, 78, 78, 94, 99, 101, 104, 104, 104, 116, 122, 122, 128, 131, 141, 146, 146, 203, 213, 224, 224, 232, 254, 320, 320, 323, 357, 359, 359, 362, 369, 422, 449, 449, 452]}, "dispersion_cm-1": {"(ζ, 0, 0)": {"ζ = 0": [0, 0, 0, 87, 87, 87, 114, 114, 114, 114, 114, 121, 121, 121, 134, 134, 136, 155, 205, 205, 229, 229, 230, 263, 323, 323, 323, 357, 357, 357, 362, 362, 426, 451, 451, 452], "ζ = 1/2*": [39, 39, 58, 83, 83, 93, 108, 108, 109, 109, 120, 125, 127, 127, 131, 138, 138, 150, 204, 209, 226, 226, 231, 258, 321, 321, 323, 357, 358, 358, 362, 365, 424, 450, 450, 452], "ζ = 1": [64, 64, 78, 78, 94, 99, 101, 104, 104, 104, 116, 122, 122, 128, 131, 141, 146, 146, 203, 213, 224, 224, 232, 254, 320, 320, 323, 357, 359, 359, 362, 369, 422, 449, 449, 452]}, "(ζ, ζ, 0)": {"ζ = 0": [0, 0, 0, 87, 87, 87, 114, 114, 114, 114, 114, 121, 121, 121, 134, 134, 136, 155, 205, 205, 229, 229, 230, 263, 323, 323, 323, 357, 357, 357, 362, 362, 426, 451, 451, 452], "ζ = 1/2*": [49, 56, 74, 75, 84, 92, 101, 102, 110, 113, 120, 123, 128, 129, 132, 137, 141, 147, 207, 208, 226, 227, 230, 256, 321, 321, 322, 356, 358, 359, 364, 365, 423, 448, 449, 453], "ζ = 1": [64, 64, 78, 78, 94, 99, 101, 104, 104, 104, 116, 122, 122, 128, 131, 141, 146, 146, 203, 213, 224, 224, 232, 254, 320, 320, 323, 357, 359, 359, 362, 369, 422, 449, 449, 452]}, "(ζ, ζ, ζ)": {"ζ = 0": [0, 0, 0, 87, 87, 87, 114, 114, 114, 114, 114, 121, 121, 121, 134, 134, 136, 155, 205, 205, 229, 229, 230, 263, 323, 323, 323, 357, 357, 357, 362, 362, 426, 451, 451, 452], "ζ = 1/4*": [31, 31, 55, 81, 87, 87, 107, 107, 115, 115, 119, 126, 127, 127, 130, 135, 135, 152, 206, 206, 227, 227, 230, 259, 322, 322, 323, 356, 358, 358, 363, 363, 424, 450, 450, 453], "ζ = 1/2": [50, 50, 76, 78, 78, 90, 107, 107, 113, 115, 115, 125, 125, 126, 130, 139, 139, 148, 208, 208, 225, 225, 231, 256, 321, 321, 323, 355, 359, 359, 365, 365, 423, 448, 448, 454]}}, "density_of_states": {"bin_width_cm-1": 25, "percent_of_modes": [0, 2, 5, 10, 17, 15, 0, 0, 7, 7, 3, 0, 8, 0, 14, 0, 3, 5, 3]}, "mean_frequency_cm-1": 217, "mean_frequency_by_element_cm-1": {"Mo": 229, "S": 314, "I": 107}, "debye_temperature_of_the_mean_frequency_K": 416, "widest_gap_cm-1": 57, "branch_groups": [{"branches": 18, "range_cm-1": [0, 155], "kinetic_energy_percent": {"I": 66, "Mo": 23, "S": 11}}, {"branches": 2, "range_cm-1": [203, 213], "kinetic_energy_percent": {"Mo": 52, "S": 46}}, {"branches": 3, "range_cm-1": [224, 232], "kinetic_energy_percent": {"Mo": 84, "S": 14}}, {"branches": 1, "range_cm-1": [253, 263], "kinetic_energy_percent": {"Mo": 88, "S": 11}}, {"branches": 3, "range_cm-1": [320, 323], "kinetic_energy_percent": {"S": 85, "Mo": 15}}, {"branches": 5, "range_cm-1": [355, 369], "kinetic_energy_percent": {"S": 57, "Mo": 43}}, {"branches": 1, "range_cm-1": [422, 426], "kinetic_energy_percent": {"S": 89, "Mo": 11}}, {"branches": 3, "range_cm-1": [448, 454], "kinetic_energy_percent": {"S": 75, "Mo": 24}}], "zero_point_energy_meV_per_atom": 40.3, "vibrational_free_energy_meV_per_atom": {"50 K": 40, "100 K": 36, "200 K": 20, "298 K": -7, "600 K": -129, "1000 K": -349}, "vibrational_entropy_J_per_K_mol_atoms": {"50 K": 3.2, "100 K": 10.0, "200 K": 21.6, "298 K": 30.0, "600 K": 46.4, "1000 K": 58.9}, "isochoric_heat_capacity_J_per_K_mol_atoms": {"50 K": 6.5, "100 K": 13.2, "200 K": 19.9, "298 K": 22.3, "600 K": 24.2, "1000 K": 24.7}, "isochoric_specific_heat_at_298_K_J_per_g_K": 0.262, "mean_on_site_force_constant_N_per_m": {"Mo": 367, "S": 212, "I": 92}, "rms_displacement_along_one_axis_at_298_K_Å": {"Mo": 0.073, "S": 0.086, "I": 0.086}, "rms_displacement_along_one_axis_at_0_K_Å": {"Mo": 0.033, "S": 0.047, "I": 0.037}}, "ground_state": {"method": "r²SCAN", "program": "dft", "energy_above_hull_meV_per_atom": 0, "magnetic_order": "none"}, "notes_on_the_results": {"notes": ["The zone's boundary is listed only where a wave doubles the cell. The softest mode there has 50% of its kinetic energy on I, 37% on Mo and 14% on S, and moves the atoms mostly across the wavevector. S moves furthest.", "The remaining notes are on the crystal's structure and ground state.", "At its size, the gap in r²SCAN is typically 20 to 40% too narrow, by our tests, and can be under half the real one."]}, "run_times": {"this_property": ["r²SCAN single point (12 atoms, 128 k-points): 21 s on 4 vCPUs (Intel Xeon).", "r²SCAN single point, 21 runs: from 20 s to 60 s (both of those: 24 atoms, 64 k-points) on 16 vCPUs, summing to 13 min.", "r²SCAN DFPT permittivity and Born charges with their ground state (12 atoms, 5×5×5 k-mesh, further k-points of its own for the field's response): 19 s on 16 vCPUs (Intel Xeon).", "phonopy, phonon spectrum and thermal properties from given force constants (12 atoms): 5 s on 4 vCPUs (Intel Xeon).", "phonopy, phonon density of states from given force constants (12 atoms): 2 s on 4 vCPUs (AMD EPYC).", "phonopy, phonon dispersion from given force constants (12 atoms): 3 s on 4 vCPUs (Intel Xeon).", "Together these used 3.6 vCPU-hours."]}}